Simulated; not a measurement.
{"formula": "Sr2PN3", "space_group": "Cmce", "property": "Seebeck coefficient against doping and temperature", "of": {"carriers": "holes"}, "method": {"name": "Boltzmann equation at a constant relaxation time, on r²SCAN's bands with spin–orbit coupling", "program": "The DFT code and BoltzTraP2 26.3.1", "known_error": "In our only tests with gaps over 1 eV in r²SCAN, on three oxides and TiCoSb, whose gaps reach 2.2 eV, it fell short of all 14 measured coefficients, typically by a third. Our checks add no k-points between the lines that a note describes, so a value can occasionally be off by several times what they show, above all where many bands cross near an edge, as in a supercell."}, "notes": ["Each mass is that of one parabolic band with as many holes and the same conductivity or Seebeck coefficient.", "The values without an axis are for grains of all orientations side by side.", "While one sign of carrier conducts, the coefficient depends on how the relaxation time changes with energy, and not on its length. The second set of values has scattering in proportion to the density of states, which in doped crystals missed measurements by more, nearly always falling short, and sometimes had the wrong sign.", "Doping only moves the Fermi level in the static crystal's bands, which is crude at 10²¹ per cm³. Phonon drag and polarons are left out, and whether the crystal can be so doped or so heated isn't calculated.", "The remaining notes are on the crystal's structure and ground state.", "The gap in r²SCAN is typically 20 to 30% too narrow, by our tests."], "values": {"net_doping_per_cm3": [1e+18, 1e+19, 1e+20, 1e+21], "seebeck_coefficient_microvolt_per_K": {"300 K": [536, 340, 165, 63], "600 K": [657, 460, 270, 110], "900 K": [720, 522, 327, 148]}, "seebeck_coefficient_with_scattering_by_density_of_states_microvolt_per_K": {"300 K": [480, 284, 106, 33], "600 K": [572, 375, 186, 53], "900 K": [634, 436, 243, 78]}, "seebeck_coefficient_by_axis_microvolt_per_K": {"a": {"300 K": [540, 344, 171, 71], "600 K": [669, 472, 282, 119], "900 K": [731, 533, 338, 156]}, "b": {"300 K": [524, 327, 145, 42], "600 K": [619, 422, 231, 85], "900 K": [684, 486, 292, 128]}, "c": {"300 K": [548, 352, 178, 53], "600 K": [666, 469, 277, 101], "900 K": [719, 521, 325, 139]}}, "conductivity_over_relaxation_time_1e18_per_ohm_m_s": {"300 K": [0.023, 0.23, 2.3, 22], "600 K": [0.022, 0.22, 2.2, 20], "900 K": [0.02, 0.2, 1.9, 17]}, "conductivity_over_relaxation_time_by_axis_1e18_per_ohm_m_s": {"a": {"300 K": [0.038, 0.38, 3.7, 41], "600 K": [0.038, 0.38, 3.8, 38], "900 K": [0.036, 0.36, 3.6, 33]}, "b": {"300 K": [0.02, 0.2, 1.9, 10], "600 K": [0.015, 0.15, 1.4, 9.2], "900 K": [0.011, 0.11, 1.1, 8.0]}, "c": {"300 K": [0.012, 0.12, 1.2, 15], "600 K": [0.013, 0.13, 1.3, 12], "900 K": [0.011, 0.11, 1.1, 10]}}, "fermi_level_below_the_valence_band_top_eV": {"300 K": [-0.09, -0.03, 0.05, 0.2], "600 K": [-0.25, -0.13, 0.0, 0.18], "900 K": [-0.44, -0.26, -0.08, 0.15]}, "conductivity_mass_in_electron_masses": {"300 K": [1.2, 1.2, 1.2, 1.3], "600 K": [1.3, 1.3, 1.3, 1.4], "900 K": [1.4, 1.4, 1.5, 1.6]}, "seebeck_mass_in_electron_masses": {"300 K": [1.4, 1.4, 1.5, 2.1], "600 K": [1.8, 1.8, 1.9, 2.0], "900 K": [1.9, 1.9, 1.9, 2.0]}, "highest_power_factor_over_relaxation_time_1e10_W_per_m_K2_s": {"300 K": 11, "600 K": 26, "900 K": 38}, "doping_at_that_power_factor_per_cm3": {"300 K": 6e+20, "600 K": 6e+20, "900 K": 8e+20}, "seebeck_coefficient_at_that_power_factor_microvolt_per_K": {"300 K": 93, "600 K": 140, "900 K": 162}, "with_a_coefficient_of_at_least_100_microvolt_per_K": {"highest_power_factor_over_relaxation_time_1e10_W_per_m_K2_s": {"300 K": 11}, "doping_at_that_power_factor_per_cm3": {"300 K": 5e+20}, "seebeck_coefficient_at_that_power_factor_microvolt_per_K": {"300 K": 101}}, "gap_of_these_bands_eV": 2.65}, "structure": {"cell": {"a": 5.357, "b": 10.848, "c": 11.929}, "sites": [["Sr", "8f", 0, 0.0568, 0.1425], ["Sr", "8f", 0, 0.1395, 0.5755], ["P", "8f", 0, 0.2424, 0.3317], ["N", "8e", 0.25, 0.2801, 0.25], ["N", "8f", 0, 0.0947, 0.3591], ["N", "8f", 0, 0.165, 0.9387]], "relaxed_in": "r²SCAN", "starting_structure": "a calculated one from the Alexandria database"}, "ground_state": {"method": "r²SCAN", "program": "dft", "energy_above_hull_meV_per_atom": 0, "magnetic_order": "none"}, "notes_on_the_results": {"notes": ["The bands have a gap of 2.65 eV, against a gap of 2.65 eV without spin–orbit coupling.", "Within 0.3 eV of their top, the valence bands have maxima at Γ (one valley), at Γ (one valley, 0.13 eV lower) and at a point near k = (0, 0.07, 0.28) (2 valleys, 0.28 eV lower). Here k is in the reciprocal axes of the conventional cell. Valleys with a barrier of under 15 meV between them count as one. Where two bands cross, the interpolation can make the crossing look like a valley.", "The sums count the calculated bands' states within 1.2 eV of the band edges, with BoltzTraP2's limit on the Fermi function's argument (fd._FD_XMAX) set to 60. For the second set, our script finds the mean squared velocity at each energy in bins of 0.005 meV, on up to eight randomly shifted k-meshes.", "BoltzTraP2 interpolated the bands from 411 k-points that symmetry leaves distinct, and misses further points near the edges by about 2 meV. The crystal's lattice planes lie up to 11.9 Å apart, so each k-point near a band edge was put on a line of 12 across the zone, at right angles to those planes. As a check, the sums were repeated with lines of half as many, and with a Fourier series that is smoother from one line to the next, each time with other random shifts. That changes the given tables of Seebeck coefficients and conductivities by 5% or less, with a coefficient's size taken as at least 86 μV/K and at most 500.", "The highest power factor is sought among the dopings of 10¹⁷ to 10²¹ per cm³ that give the coefficient the carriers' own sign, and leave the Fermi level within 0.5 eV of the gap. At 300 K its coefficient is under 100 μV/K in size, so the carriers' own conduction of heat would leave a poor thermoelectric."]}, "run_times": {"this_property": ["r²SCAN+SOC single point with band energies, 3 runs (24 atoms, 30 k-points): from 29 s (bands at 34 k-points) to 58 s (bands at 99 k-points) on 16 vCPUs (AMD EPYC), summing to 2.0 min.", "r²SCAN+SOC single point with band energies, 2 runs (24 atoms, 30 k-points): 3.3 min (bands at 135 k-points) and 6.5 min (bands at 136 k-points) on 16 vCPUs (Intel Xeon).", "BoltzTraP2, band interpolation and Boltzmann transport, 3 runs (24 atoms, 15 bands): from 21 s to 24 s (both of those: 411 irreducible k-points) on 4 vCPUs (Intel Xeon), summing to 68 s.", "BoltzTraP2, band interpolation and search for valleys (24 atoms, 15 bands, 146 irreducible k-points): 2 s on 4 vCPUs (Intel Xeon).", "Together these used 3.2 vCPU-hours."]}}